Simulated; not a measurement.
{"formula": "Sr2Nb2O5N", "space_group": "P4/mmm", "property": "electric field gradients and quadrupole couplings", "method": {"name": "r²SCAN", "program": "dft", "known_error": "In our tests on 74 crystals, 83 quadrupole couplings of various elements lay typically 10% from the measured ones, and within 25% four times in five, though small ones can be far off."}, "notes": ["The gradients are for atoms at rest. Vzz is the tensor's principal value of largest size. A coupling is the size of eQVzz/h, for the isotope's tabulated quadrupole moment Q (Stone, IAEA, INDC(NDS)-0833, 2021). A site's number counts its element's sites in the structure's order."], "values": {"sites": {"Sr1": {"Vzz_1e21_V_per_m2": 1.07, "asymmetry": 0.0, "isotope": "87Sr", "quadrupole_coupling_size_MHz": 7.89, "highest_NQR_line_MHz": 1.32}, "Sr2": {"Vzz_1e21_V_per_m2": 4.0, "asymmetry": 0.0, "isotope": "87Sr", "quadrupole_coupling_size_MHz": 29.5, "highest_NQR_line_MHz": 4.92}, "Nb": {"Vzz_1e21_V_per_m2": -6.09, "asymmetry": 0.0, "Vzz_axis": "along c (along its bonds to N and O)", "isotope": "93Nb", "quadrupole_coupling_size_MHz": 47.1, "highest_NQR_line_MHz": 7.85}, "O1": {"Vzz_1e21_V_per_m2": -0.4, "asymmetry": 0.0, "isotope": "17O", "quadrupole_coupling_size_MHz": 0.246, "highest_NQR_line_MHz": 0.074}, "O2": {"Vzz_1e21_V_per_m2": -1.15, "asymmetry": 0.49, "isotope": "17O", "quadrupole_coupling_size_MHz": 0.713, "highest_NQR_line_MHz": 0.205}, "N": {"Vzz_1e21_V_per_m2": -3.8, "asymmetry": 0.0, "isotope": "14N", "quadrupole_coupling_size_MHz": 1.88, "highest_NQR_line_MHz": 1.41}}}, "structure": {"cell": {"a": 4.026, "c": 8.116}, "sites": [["Sr", "1a", 0, 0, 0], ["Sr", "1b", 0, 0, 0.5], ["Nb", "2h", 0.5, 0.5, 0.2559], ["O", "1c", 0.5, 0.5, 0], ["O", "4i", 0, 0.5, 0.2442], ["N", "1d", 0.5, 0.5, 0.5]], "relaxed_in": "r²SCAN", "starting_structure": "a calculated one from the Open Quantum Materials Database"}, "ground_state": {"method": "r²SCAN", "program": "dft", "energy_above_hull_meV_per_atom": 13, "magnetic_order": "none"}, "notes_on_the_results": {"notes": ["By Löwdin's projections, Nb's d orbitals hold 3.31 electrons, and dxy + dx²−y² − (dxz + dyz)/2 − dz² is −0.11, with z along the axis of Vzz. These counts move charge from anions to cations, so they compare only between sites with like neighbours, and to about 0.03 electron. A positive imbalance makes Vzz more positive, but uneven p orbitals, which aren't counted, often outweigh it.", "At Sr1, Sr2, O1, O2 and N, a coarser mesh of k-points may change the gradient by up to a quarter, or by 0.04 × 10²¹ V/m² where it is small."]}, "run_times": {"this_property": ["r²SCAN single point with electric field gradients (10 atoms, 2,800 k-points): 12 s on 16 vCPUs (AMD EPYC).", "r²SCAN single point with electric field gradients (10 atoms, 1,440 k-points): 17 s on 4 vCPUs (AMD EPYC).", "r²SCAN single point (10 atoms, 648 k-points): 11 s on 4 vCPUs (AMD EPYC).", "Together these used 5.1 vCPU-minutes."]}}